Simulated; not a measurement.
{"formula": "MoPt9In2", "space_group": "P4/mmm", "property": "electric field gradients and quadrupole couplings", "method": {"name": "r²SCAN", "program": "dft", "known_error": "These runs use the DFT code's usual PAW data, as the ground state did."}, "notes": ["The gradients are for atoms at rest. Vzz is the tensor's principal value of largest size. A coupling is the size of eQVzz/h, for the isotope's tabulated quadrupole moment Q (Stone, IAEA, INDC(NDS)-0833, 2021). A site's number counts its element's sites in the structure's order.", "Spin–orbit coupling is left out, which can move the gradients at and beside Pt and In. In our tests it moved some heavy elements' by next to nothing, and Bi's in Bi₂Se₃ by over half.", "The gradients are those of the magnetic state, whose order, uneven filling of the orbitals or slight distortion can give a site a gradient or an asymmetry that the structure's symmetry forbids. Where it makes a site's atoms differ, the largest is given. An NQR line leaves out the hyperfine field of that order, which would split it.", "The remaining notes are on the crystal's structure and ground state.", "r²SCAN can give a metal moments that are too large, or that the real one lacks, and can choose the wrong order."], "caution": "Some of these results are doubtful; see the notes after them.", "values": {"sites": {"Mo": {"Vzz_1e21_V_per_m2": -0.73, "asymmetry": 0.0, "isotope": "95Mo", "quadrupole_coupling_size_MHz": 0.388, "highest_NQR_line_MHz": 0.116}, "Pt1": {"Vzz_1e21_V_per_m2": -5.89, "asymmetry": 0.0, "Vzz_axis": "along c"}, "Pt2": {"Vzz_1e21_V_per_m2": -12.1, "asymmetry": 0.2, "Vzz_axis": "at right angles to c"}, "Pt3": {"Vzz_1e21_V_per_m2": -11.1, "asymmetry": 0.0, "Vzz_axis": "along c"}, "Pt4": {"Vzz_1e21_V_per_m2": -10.8, "asymmetry": 0.09, "Vzz_axis": "at right angles to c"}, "In": {"Vzz_1e21_V_per_m2": 1.24, "asymmetry": 0.0, "isotope": "115In", "quadrupole_coupling_size_MHz": 23.2, "highest_NQR_line_MHz": 3.87}}}, "structure": {"cell": {"a": 3.987, "c": 11.985}, "sites": [["Mo", "1a", 0, 0, 0], ["Pt", "1c", 0.5, 0.5, 0], ["Pt", "2e", 0, 0.5, 0.5], ["Pt", "2h", 0.5, 0.5, 0.3292], ["Pt", "4i", 0, 0.5, 0.1573], ["In", "2g", 0, 0, 0.3341]], "relaxed_in": "r²SCAN", "starting_structure": "a calculated one from the Alexandria database"}, "ground_state": {"method": "r²SCAN", "program": "dft", "energy_above_hull_meV_per_atom": 0, "magnetic_order": "antiferromagnetic", "kind_of_order_is_decided_in_this_method": false}, "notes_on_the_results": {"notes": ["At Pt1, a coarser mesh of k-points changes the gradient by 6%.", "By Löwdin's projections in the DFT code, Pt2's d orbitals hold 9.05 electrons, and dxy + dx²−y² − (dxz + dyz)/2 − dz² is +0.04, with z along the axis of Vzz; Pt3's d orbitals hold 9.06 electrons, and dxy + dx²−y² − (dxz + dyz)/2 − dz² is +0.04, with z along the axis of Vzz; Pt4's d orbitals hold 8.96 electrons, and dxy + dx²−y² − (dxz + dyz)/2 − dz² is −0.02, with z along the axis of Vzz. These counts move charge from anions to cations, so they compare only between sites with like neighbours, and to about 0.03 electron. A positive imbalance makes Vzz more positive, but uneven p orbitals, which aren't counted, often outweigh it.", "The gradient at Pt1, Pt2, Pt3 and Pt4 is what is left of large parts that cancel.", "At Mo and In, a coarser mesh of k-points may change the gradient by up to a quarter, or by 0.04 × 10²¹ V/m² where it is small.", "We haven't compared a gradient at Pt1, Pt2, Pt3 and Pt4 with measurement, so the known error doesn't cover it.", "The remaining notes are on the crystal's structure and ground state.", "The magnetic order is undecided, since the lowest states are too close to rank with confidence."]}, "run_times": {"this_property": ["r²SCAN single point with electric field gradients (24 atoms, 484 k-points, spin-polarised): 2.0 min on 16 vCPUs (Intel Xeon).", "r²SCAN single point with electric field gradients on a coarser k-mesh as a check (24 atoms, 324 k-points, spin-polarised): 2.4 min on 16 vCPUs (Intel Xeon).", "r²SCAN single point (24 atoms, 324 k-points, spin-polarised): 71 s on 16 vCPUs (AMD EPYC).", "Together these used 89 vCPU-minutes."]}}